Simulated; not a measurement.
{"formula": "Ge3Sb2O9", "space_group": "P6_3/m", "property": "point defect", "of": {"defect": "O vacancy", "site_is_one_of": [["O", "6h", 0.2649, 0.1917, 0.25], ["O", "12i", 0.0976, 0.433, 0.0985]]}, "method": {"name": "DD-RSH-CAM supercell at one k-point, with the atoms held where r²SCAN+rVV10 left them after a search in PBEsol, and corrected for its size", "program": "VASP 6.6.1, with our DFT code for the band gap and the permittivities, and pydefect 0.10.1 for the correction", "known_error": "Seven anion vacancies' levels were 0.2 eV from measured ones on average."}, "notes": ["Charges from +2 to −2 were calculated, in a supercell of 84 atoms whose images lie 9.5 Å apart. There, at one mean-value k-point, away from Γ, VASP relaxed 13 defect structures with PBEsol, and then, with r²SCAN+rVV10, the best at each charge that the defect held. A relaxation stops, often at its first step in the second functional, once it is predicted to gain under 4 meV more in the first or 8 meV in the second, and that gain is counted. One that runs out of steps may have up to 50 meV left. The size correction (after Kumagai and Oba) uses a static permittivity of 6.8 to 9.0 by axis.", "The remaining notes are on the crystal's structure and ground state.", "The gap in r²SCAN+rVV10 is typically 20 to 30% too narrow, by our tests."], "caution": "Some of these results are doubtful; see the notes after them.", "values": {"host_band_gap_eV": 5.85, "stable_charges": [0, -1, -2], "transition_levels": [{"charges": "0/-1", "above_valence_band_eV": 4.8, "below_conduction_band_eV": 1.04}, {"charges": "-1/-2", "above_valence_band_eV": 4.97, "below_conduction_band_eV": 0.87}]}, "structure": {"cell": {"a": 7.061, "c": 9.54}, "sites": [["Ge", "6h", 0.0815, 0.29, 0.25], ["Sb", "4f", "1/3", "2/3", 0.5184], ["O", "6h", 0.2649, 0.1917, 0.25], ["O", "12i", 0.0976, 0.433, 0.0985]], "relaxed_in": "r²SCAN+rVV10", "starting_structure": "a measured one from the Crystallography Open Database"}, "ground_state": {"method": "r²SCAN+rVV10", "program": "our DFT code", "energy_above_hull_meV_per_atom": 54, "magnetic_order": "none"}, "notes_on_the_results": {"notes": ["From another starting structure this defect rearranged the whole cell, so a lower form exists, its energies are upper limits, and its levels may be wrong.", "VASP then ran DD-RSH-CAM on three of the defect's structures and on the perfect cell, with the atoms held. Those are the states that were stable in r²SCAN or might become so, and the hybrid hasn't tested any other charge. The valence-band top is the perfect cell's highest level, moved by r²SCAN's step from its k-point to the true top, and the gap of 5.8 eV is DD-RSH-CAM's by our DFT code. These values leave out spin–orbit coupling, which narrows the ground state's gap by 0.02 eV. DD-RSH-CAM's share of exact exchange falls from 100% at short range to 28% at long range, which is the inverse of the crystal's electronic permittivity, and is half way between at 0.4 Å.", "As the Fermi level rises through the gap, the defect's charge goes from 0 to −1, then −2. (0/−1) lies 4.80 eV above the valence-band top and 1.04 eV below the conduction-band bottom. (−1/−2) lies 4.97 eV above the valence-band top and 0.87 eV below the conduction-band bottom. No positive state was found to be stable in the gap.", "Counting from the valence-band top, the study from r²SCAN+rVV10's energies, in HSE06's gap of 4.5 eV, has (0/−1) at 3.45 eV; (−1/−2) at 3.74 eV. That puts (0/−1) 1.02 eV and (−1/−2) 0.73 eV below HSE06's conduction-band bottom.", "At a charge of 0, its 2 nearest Ge (at first 1.76 Å away) move about 0.25 Å inwards. At a charge of −1, with one unpaired electron and 53% of the atoms' spin on two Ge, its 2 nearest Ge (at first 1.76 Å away) move about 0.2 Å inwards. At a charge of −2, its 2 nearest Ge (at first 1.76 Å away) move about 0.2 Å inwards.", "At a charge of 0, DD-RSH-CAM leaves a force of 1.0 eV/Å, net of any in the perfect cell, on an atom, so that state might gain up to some tenths of an eV by relaxing.", "It didn't settle on every site, so a lower one may have been missed.", "The charge −1 is stable by only 0.08 eV, which is within this method's error, so it may not be stable at all. In our tests on nine oxides of Zn, Cd or main-group metals, DD-RSH-CAM's gap was always wider than the measured one, by 0.7 eV on average. So this gap may be too wide, and levels may lie nearer one edge or both than is given."]}, "run_times": {"this_property": ["Our DFT code, r²SCAN DFPT permittivity and Born charges with their ground state (28 atoms, 48 k-points, further k-points of its own for the field's response): 24 s on 16 vCPUs (AMD EPYC).", "Our DFT code, RPA@r²SCAN dielectric matrix at one q-point with its ground state (28 atoms, 4 k-points, 1,718 empty bands, 150 eV screening cutoff): 1.7 min on 16 vCPUs (Intel Xeon).", "Our DFT code, DD-RSH-CAM single point (28 atoms, 18 k-points): 1.7 min on 16 vCPUs (Intel Xeon).", "Our DFT code, DD-RSH-CAM's screened stand-in single point with band energies (28 atoms, 18 k-points, bands at 1 k-point): 95 s on 16 vCPUs (Intel Xeon).", "Our DFT code, r²SCAN single point (28 atoms, 48 k-points): 13 s on 4 vCPUs (AMD EPYC).", "Our DFT code, r²SCAN single point (28 atoms, 108 k-points): 10 s on 16 vCPUs (AMD EPYC).", "Our DFT code, r²SCAN single point with band energies, 3 runs (28 atoms, 48 k-points): from 8 s (bands at 14 k-points) to 14 s (bands at 39 k-points) on 16 vCPUs (AMD EPYC), summing to 31 s.", "Our DFT code, HSE06 single point with band energies (28 atoms, 18 k-points, bands at 1 k-point): 85 s on 16 vCPUs (Intel Xeon).", "Our DFT code, r²SCAN single point with band energies (28 atoms, 48 k-points, bands at 4 k-points): 11 s on 4 vCPUs (AMD EPYC).", "Our DFT code, r²SCAN DFPT Γ-point phonons, permittivity and Born charges with their ground state (28 atoms, 48 k-points, further k-points of its own for the field's response): 7 s on one H100 GPU.", "pydefect, finite-size charge corrections, 14 runs: 2 to 3 s each on 4 vCPUs (AMD EPYC), summing to 32 s.", "Its runs, timed or not, include those on the perfect crystal, and the semilocal search for the defect's structures."]}}